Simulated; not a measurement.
{"formula": "Ba6ZnGa2", "space_group": "Immm", "property": "magnetic ground state among collinear orders", "method": {"name": "r²SCAN", "program": "dft", "known_error": "On metals with no moment on V to Ni or in an f shell in our tests, it told rightly whether a magnet has a net moment or is an antiferromagnet in 4 of 7, gave moments to 7 of 18 that have no magnetic order, and made weak magnets' moments several times too large. Its competing phases and elements may have used any of our builds. Put on one zero, their energies agreed within 0.13 meV per atom in nine of ten, but about one magnetic run in fifty ended in another state."}, "notes": ["The moments are spins alone, and a site's is that within a sphere whose radius is about 0.4 of its atom's shortest bond.", "A label such as Ba1 counts that element's sites, in the structure's order.", "r²SCAN can give a metal moments that are too large, or that the real one lacks, and can choose the wrong order."], "caution": "Some of these results are doubtful; see the notes after them.", "values": {"magnetic_order": "ferrimagnetic", "kind_of_order_is_decided_in_this_method": false, "net_moment_μB_per_formula_unit": 0.21, "magnetisation_T": 0.006, "site_moments_μB": {"Ba1": [0.07, 0.01, -0.07], "Ba2": {"from": -0.11, "to": 0.13}, "Ba3": [0.06, -0.02, -0.07], "Zn1": 0.02, "Zn2": [0.4, -0.4], "Ga1": [0.11, -0.02, -0.08], "Ga2": [0.06, -0.06, 0.07]}, "spin_polarisation_at_fermi_level_percent": -6, "list_of_orders": [{"order": "the ground state's order (spins opposed in 1/4 of the Zn2–Zn2 pairs at 10.11 Å)", "energy_meV_per_magnetic_atom": -2.4}, {"order": "parallel spins", "energy_meV_per_magnetic_atom": 0}, {"order": "spins opposed in half of the Zn2–Zn2 pairs at 10.11 Å", "energy_meV_per_magnetic_atom": 98}, {"order": "spins opposed in all of the Zn2–Zn2 pairs at 10.11 Å", "energy_meV_per_magnetic_atom": 205}]}, "structure": {"cell": {"a": 11.654, "b": 11.254, "c": 12.084}, "sites": [["Ba", "8l", 0, 0.319, 0.3333], ["Ba", "8m", 0.1845, 0, 0.2423], ["Ba", "8n", 0.1732, 0.2693, 0], ["Zn", "2a", 0, 0, 0], ["Zn", "2c", 0.5, 0.5, 0], ["Ga", "4e", 0.3397, 0, 0], ["Ga", "4j", 0.5, 0, 0.3968]], "relaxed_in": "r²SCAN", "starting_structure": "a calculated one from the Alexandria database"}, "ground_state": {"method": "r²SCAN", "program": "dft", "energy_above_hull_meV_per_atom": 59}, "notes_on_the_results": {"notes": ["By their coarse meshes of k-points, the list's energies can be several meV off.", "The polarisation is averaged over about 0.1 eV, and is negative since it favours the minority spin.", "The crystal's relaxation moved far from the starting structure.", "The magnetic order is undecided, since the orders that were compared may have ended in different structures or states. The values are for the one that ends lowest. Spins are opposed in 1/4 of the Zn2–Zn2 pairs at 10.11 Å and in half at 11.25 Å.", "This is the lowest state found from five collinear starts. The list's distances and energies, per magnetic atom, are from rougher runs with fewer k-points, on the structure relaxed from parallel spins. With the full k-points, this state lies 60 meV per magnetic atom below parallel spins. Relaxing the crystal in its magnetic order failed or led to another order, so its structure is not its own minimum. The list leaves out the state without moments, which lies at +330. The atoms that count as magnetic here are half of the Zn.", "The spins lie far apart for so large a coupling. So the final difference probably comes from a distortion or a state that only one of the orders reached."]}}